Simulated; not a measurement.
{"formula": "BaHf(PO4)2", "space_group": "P-3m1", "property": "spin–orbit splittings at the band edges", "method": {"name": "r²SCAN with spin–orbit coupling", "program": "dft", "known_error": "In our tests on 11 semiconductors with no atom heavier than tellurium, r²SCAN's split-off energies were typically 5% under the measured ones (in Carrier and Wei, arXiv:cond-mat/0403409), while its gaps are usually too narrow, and its spin splittings have had only one test against measurement (Sakano et al., arXiv:1205.3005)."}, "notes": ["The bands, and so the gap, were made self-consistent with spin–orbit coupling, with no atom moved.", "The crystal has an inversion, which with time reversal keeps every level twofold, so no band's spins are split.", "The remaining notes are on the crystal's structure and ground state.", "The gap in r²SCAN is typically 20 to 30% too narrow, by our tests."], "values": {"r²SCAN_gap_without_the_coupling_eV": 5.11, "r²SCAN_gap_with_the_coupling_eV": 5.09, "valence_top_at": "A", "conduction_bottom_at": "Γ", "valence_spin_splitting_meV": 0, "valence_spin_splitting_coefficient_α_eV_Å": 0, "conduction_spin_splitting_meV": 0, "conduction_spin_splitting_coefficient_α_eV_Å": 0}, "structure": {"cell": {"a": 5.263, "c": 7.517}, "sites": [["Ba", "1a", 0, 0, 0], ["Hf", "1b", 0, 0, 0.5], ["P", "2d", "1/3", "2/3", 0.256], ["O", "2d", "1/3", "2/3", 0.0559], ["O", "6i", 0.1752, 0.8248, 0.3292]], "relaxed_in": "r²SCAN", "starting_structure": "a calculated one from the Materials Cloud three-dimensional crystals database, as copied in the data set Massive Atomic Diversity"}, "ground_state": {"method": "r²SCAN", "program": "dft", "energy_above_hull_meV_per_atom": 8, "magnetic_order": "none"}, "notes_on_the_results": {"notes": ["Without the coupling, neither edge is a threefold level that lies clear of the other bands, so no split-off energy is given.", "The remaining notes are on the crystal's structure and ground state.", "The crystal lies 8 meV per atom above another structure of this formula, one from the Materials Project in space group C2/m."]}, "run_times": {"this_property": ["r²SCAN+SOC single point with band energies (12 atoms, 75 k-points, with a search for the band edges over many further k-points): 8 s on 16 vCPUs (AMD EPYC)."]}}